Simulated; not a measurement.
{"material": "amorphous Ga₆₂In₃₈ oxide", "nominal_atomic_percent": {"Ga": 24.8, "In": 15.2, "O": 60.0}, "how_its_cells_were_made": "The learned potential PET-MAD-S 1.6 cooled 6 melts of about 100 atoms (starting temperature 3200 to 3600 K) at 70 to 80 K/ps, with its pressure corrected to DFT's, to 45% of their starting temperature, and then to 300 K in a few ps. VASP, in r²SCAN+rVV10 without spin, then relaxed each glass's atoms and volume at 0 K. Springs kept the hot anions from pairing. So fast a quench leaves more disorder than a real glass has, and the composition may really crystallise or unmix.", "cell": "Number 3 of 6. One cell's values scatter about the glass's.", "atoms_in_the_cell": {"Ga": 25, "In": 15, "O": 60}, "structure": {"method": "A learned potential's quench, last relaxed in r²SCAN+rVV10 by our DFT code.", "cubic_cell_side_angstrom": 10.724, "positions_angstrom": {"Ga": [[8.98, 8.0, 2.63], [5.85, 7.62, 3.35], [1.07, 10.4, 10.2], [0.55, 7.53, 0.92], [0.82, 6.74, 3.81], [9.66, 2.3, 9.81], [5.31, 9.95, 6.27], [10.56, 7.76, 8.42], [2.89, 6.75, 8.67], [2.31, 0.53, 2.28], [6.7, 1.2, 8.58], [7.37, 3.88, 7.49], [2.78, 9.33, 7.85], [3.53, 6.21, 2.95], [8.76, 9.38, 10.51], [4.87, 2.41, 2.83], [7.83, 8.57, 5.64], [10.71, 10.01, 4.43], [2.89, 8.98, 4.48], [6.28, 0.3, 0.82], [6.56, 4.57, 4.47], [9.41, 5.43, 9.49], [1.57, 4.12, 9.57], [3.94, 4.44, 0.4], [4.84, 2.24, 6.06]], "In": [[1.4, 5.08, 6.36], [5.0, 6.54, 6.06], [6.03, 8.94, 8.96], [1.85, 3.64, 3.38], [6.51, 6.67, 0.47], [8.99, 6.01, 6.42], [9.26, 4.55, 1.89], [9.37, 10.48, 7.48], [9.64, 3.06, 4.65], [3.53, 8.89, 0.96], [6.83, 3.49, 0.06], [3.72, 1.37, 9.28], [1.26, 1.76, 6.98], [7.08, 0.34, 4.16], [9.63, 1.12, 1.93]], "O": [[6.17, 4.84, 6.29], [5.43, 5.8, 3.73], [10.59, 5.78, 5.07], [7.64, 10.39, 6.18], [2.49, 5.66, 10.06], [0.98, 3.07, 5.27], [5.23, 3.17, 4.47], [5.97, 8.28, 6.9], [0.23, 0.1, 6.04], [10.57, 5.92, 7.85], [4.7, 7.28, 1.73], [9.12, 9.07, 4.12], [7.89, 2.75, 9.07], [8.13, 5.25, 0.32], [0.6, 0.26, 2.95], [5.16, 10.7, 8.09], [8.63, 2.65, 0.85], [1.12, 8.49, 4.57], [7.61, 6.83, 5.12], [1.7, 8.7, 0.0], [9.91, 8.84, 1.27], [5.72, 1.57, 10.2], [6.31, 9.1, 4.34], [7.57, 8.0, 9.99], [2.98, 3.07, 10.25], [4.03, 7.57, 4.38], [1.45, 3.67, 7.85], [7.76, 10.48, 8.99], [3.07, 2.01, 3.01], [5.41, 5.18, 10.22], [3.4, 1.97, 7.15], [5.32, 3.53, 1.48], [1.6, 7.94, 7.9], [10.25, 9.5, 9.28], [6.23, 2.4, 7.27], [7.32, 7.46, 2.22], [3.01, 4.73, 1.96], [8.05, 4.11, 3.57], [8.79, 3.84, 6.32], [1.89, 7.24, 2.27], [8.91, 1.22, 3.91], [3.43, 9.59, 6.16], [5.37, 9.57, 0.22], [10.68, 1.03, 0.11], [2.28, 5.5, 4.31], [8.04, 10.58, 1.05], [3.3, 9.83, 2.91], [7.97, 5.46, 8.32], [10.35, 6.89, 10.16], [5.94, 0.96, 2.48], [10.14, 6.49, 2.43], [2.71, 0.31, 0.48], [10.19, 1.57, 8.16], [3.29, 5.92, 7.08], [3.95, 8.26, 8.95], [10.65, 3.25, 2.7], [5.26, 0.68, 5.18], [10.51, 3.99, 10.14], [2.06, 0.13, 8.62], [9.25, 8.27, 7.06]]}}, "density": {"method": "The volume that VASP's r²SCAN+rVV10 gave after the learned potential's quench.", "known_error": "It was 4% from the measured density (root mean square) in 45 oxide glasses and dense films.", "g_per_cm3": 5.96}, "thermal_conductivity": {"method": "Calculated by the harmonic theory of Allen and Feldman, in r²SCAN+rVV10 without spin, by our plane-wave PAW DFT code. That relaxed the cell's atoms again at its volume, to 0.003 eV/Å, and found its force constants by perturbation theory, at 500 eV and Γ. They were interpolated to 4×4×4 wavevectors, with the long-ranged forces of the Born charges. A mode's diffusivity sums its couplings to the others by the heat flux, and we gave that sum's delta function a Gaussian's standard deviation of 1 meV, which is four spacings of the lower half of the modes. The modes have Bose–Einstein statistics, and the structure is frozen at every temperature. Anharmonicity, the long free paths of sound waves, any electrons' heat and a film's interfaces are left out.", "known_error": "It usually reads low, and it failed its check on films. For about 55 bulk oxide glasses at room temperature, it gave a median 0.8 of the measured value, and 0.65 to 1.1 for eight in ten. About a quarter of those were measured as diffusivities, which we multiplied by our own heat capacities. For 19 oxide and nitride films the median was 0.8 too, but that range was 0.5 to 1.6, and it predicted the changes between one laboratory's films no better than assuming none. In–Zn and In–Ga–Zn oxides read 0.45 to 0.75, and no oxide of Hf or Zr could be checked. Other temperatures are nearly unchecked, and the cold values can be much lower still, as Si₃N₄'s was at 100 K.", "cautions": ["Some of these results are doubtful; see the notes after them."], "at_300_k_w_per_m_k": 0.84, "along_x_y_and_z_at_300_k_w_per_m_k": [0.896, 0.819, 0.805], "by_temperature_w_per_m_k": {"100 K": 0.469, "150 K": 0.62, "200 K": 0.721, "250 K": 0.792, "300 K": 0.84, "400 K": 0.9, "500 K": 0.933, "600 K": 0.952}, "notes_on_the_results": {"cautions": ["In this cell, some interpolated modes away from Γ are imaginary, and are left out."]}}, "dielectric_response": {"method": "Perturbation theory in r²SCAN+rVV10 by our DFT code, on a shifted 2×2×2 mesh, with the ions' part from the harmonic modes at Γ. One soft mode can dominate that part in a cell.", "known_error": "These weren't themselves checked against measurements. In 356 oxide cells both constants were a median 2% above those of a method in VASP, whose static constant erred by about 25% against measured oxides. That one was 1.6 to 1.8 times too high for five of nine films with much La or Zr, and only 0.4 to 0.6 of the four highest measured constants, those of Nb₂O₅, SrTa₂O₆, LaLuO₃ and a bismuth borate.", "electronic_dielectric_constant": 3.93, "static_dielectric_constant": 13.8, "mean_born_charges_e": {"Ga": 2.98, "In": 3.26, "O": -2.05}}, "run_times": ["r²SCAN+rVV10 relaxation, perturbation theory with a field and Allen–Feldman sums in our DFT code (100 atoms): 494 s on 16 vCPUs (AMD EPYC)."]}